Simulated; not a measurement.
{"formula": "LiAgHfSe3", "space_group": "P2_1/m", "property": "effective masses", "method": {"name": "r²SCAN without spin–orbit coupling or phonons, as the bare bands' conductivity masses, averaged over each edge's carriers at 300 K", "program": "The DFT code and BoltzTraP2 26.3.1", "known_error": "In our tests against HSE06 with spin–orbit coupling, r²SCAN's mean masses were 8% off for the electrons of 12 semiconductors and 13% off for the holes of nine, which were mostly too light."}, "notes": ["A carrier's mass is the harmonic mean over directions.", "The distance to the next band is the least at one k-point, among the states within 0.1 eV of the edge.", "Values are capped at 50 mₑ. A heavier mass is only rough, and the interpolation's noise can make it far too light.", "Coordinates of k are in the reciprocal axes of the conventional cell.", "The remaining notes are on the crystal's structure and ground state.", "r²SCAN puts Cu's and Ag's filled d levels too high, so such a compound's gap is typically 0.6 to 1.1 eV too narrow, and can close."], "caution": "Some of these results are doubtful; see the notes after them.", "values": {"electron_mass_mₑ": 1.1, "electron_masses_by_direction_mₑ": {"along b": 0.42, "along a": 2.5, "normal to the ab plane": "over 50"}, "electron_density_of_states_mass_mₑ": 2.5, "effective_density_of_conduction_states_at_300_K_per_cm3": 9.9e+19, "conduction_bottom_at": "zone-boundary point k = (0, 0, 0.5)", "distance_to_the_next_conduction_band_eV": 0.19, "hole_mass_mₑ": 0.68, "hole_masses_by_direction_mₑ": {"along b": 0.28, "at 12° from [101]": 1.5, "at 5° from [10−1]": 8.7}, "hole_density_of_states_mass_mₑ": 1.9, "effective_density_of_valence_states_at_300_K_per_cm3": 6.8e+19, "valence_top_at": "Γ", "distance_to_the_next_valence_band_eV": 0.03}, "structure": {"cell": {"a": 8.063, "b": 3.836, "c": 9.074, "beta": 101.39}, "sites": [["Li", "2e", 0.1392, 0.25, 0.1408], ["Ag", "2e", 0.446, 0.25, 0.8911], ["Hf", "2e", 0.8194, 0.25, 0.3417], ["Se", "2e", 0.383, 0.25, 0.6057], ["Se", "2e", 0.7792, 0.25, 0.0403], ["Se", "2e", 0.9347, 0.25, 0.6521]], "relaxed_in": "r²SCAN", "starting_structure": "a calculated one from the Open Quantum Materials Database"}, "ground_state": {"method": "r²SCAN", "program": "dft", "energy_above_hull_meV_per_atom": 59, "magnetic_order": "none"}, "notes_on_the_results": {"notes": ["Electrons, whose edge lies at the zone-boundary point k = (0, 0, 0.5): 0.42 mₑ along b, 2.50 along a and 55 normal to the ab plane, with a harmonic mean of 1.06. Their density-of-states mass, with all bands and valleys, is 2.50 mₑ. At the edge's own wavevector, the next band lies 0.30 eV higher. Among the states within 0.1 eV of the edge, that vertical distance falls to about 0.19 eV.", "HSE06 puts the valence top near k = (0.2, 0, −0.3), so the holes' masses may differ from these."]}, "run_times": {"this_property": ["r²SCAN single point with band energies, 6 runs (12 atoms, 36 k-points): from 14 s (bands at 63 k-points) to 29 s (bands at 247 k-points) on 16 vCPUs (Intel Xeon), summing to 2.2 min.", "r²SCAN single point with band energies (12 atoms, 36 k-points, bands at 1 k-point): 14 s on 4 vCPUs (Intel Xeon).", "BoltzTraP2, band interpolation and Boltzmann transport (12 atoms, 6 bands, 709 irreducible k-points): 27 s on 4 vCPUs (AMD EPYC).", "Together these used 39 vCPU-minutes."]}}